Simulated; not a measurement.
{"material": "amorphous Hf₀.₈P₀.₂O₁.₈N₀.₂ on monolayer MoS₂", "family": "amorphous insulators on monolayer channels", "design": {"channel": "MoS2", "host": "Hf", "guest": "P", "share": 0.2, "nitrogen": 0.1}, "what": "one periodic stack of amorphous Hf₀.₈P₀.₂O₁.₈N₀.₂ and monolayer MoS₂, with two interfaces", "formula": "Hf30Mo12H8N8O72P8S24", "method": "A stack is periodic, with one perfect trigonal prismatic sheet of 12 formula units between the two faces of a film of the insulator. The film was melted and quenched alone by the learned potential PET-MAD, with every mass set to 25 u, and four hydrogens on each face, which extra anions balance (two H₂O in an oxide). Restraints kept it within 21 Å, the anions apart, and each hydrogen on an anion near its face. That potential, with D3's dispersion, laid the sheet on the film and set the stack's height. Then r²SCAN+rVV10 relaxed its atoms for up to about eight steps at Γ, and r²SCAN at one other k-point lined up the sheet and the film's middle by the potentials at their atoms. The insulator's edges are medians over 6 cells of the glass alone, which PET-MAD quenched and r²SCAN relaxed. They are from PBE0 with 1/ε∞ of exact exchange, in one snapshot of PET-MAD's zero-point and 300 K vibrations. The sheet is cut from the 2H crystal, as r²SCAN+rVV10 relaxes that. Its edges are the free sheet's in HSE06, each moved as spin–orbit coupling moves r²SCAN's. The code is our DFT code, but for the crystal, the spin–orbit shifts and the glass's ε∞, which are VASP's.", "check_against_measurements": {"summary": "This method failed its check, against 20 barriers for holes by photoemission on MoS₂ and WS₂ of one or more layers. A change of insulator was 1.31 eV off (root mean square), where 0.5 was allowed and predicting no change gives 1.28. The values were 1.0 eV off, and the worst, one each of TiO₂ and ZnO, 2.5 eV. Three changes of channel on silica were 0.95 eV off, against 0.57. Six conduction edges by internal photoemission were from 0.4 eV too low to 1.4 eV too high. These figures are from before hydrogen was tethered to the anions in the melt. The channel's gap, which the barrier for electrons subtracts, is unchecked, as are the density, the permittivity and the bonds.", "properties": {}}, "caveats": ["The barriers rest on the dipoles of the film's faces, which the potential and the assumed amount of hydrogen set, and the standard errors leave that out. The potential feels no long-range field, and nothing keeps a film unpolarised. So a stack's barriers are for the film's middle, between faces whose own can differ by 2 eV. An insulator that is grown on a sheet may meet it quite differently, and its screening of the sheet's gap isn't included.", "A stack has a gap if r²SCAN gives it over 0.3 eV at its one k-point. The others are averaged in, and the mean is unsound if they are the majority.", "By our own rule, a cell is partly crystallised if its cations' strongest Bragg peak is over half a perfect crystal's. Glassy ones have 0.15 to 0.4 of it, and some lie between.", "The hybrid's gaps of these glasses can miss those of real films by about 2 eV either way. Silica's is 9.9 eV against a measured 8.9 (Afanas'ev and Stesmans, 2000).", "The quick quench leaves defects in some films, such as molecules of water, or silicon with under four anions."], "against_photoemission": "This very pair wasn't compared. In the check's HfO₂ on multilayer MoS₂, the barrier for holes is 0.19 eV above the median of 2 series of measurements (whose values span 0.2 eV). Nitrogen moves the valence edge, and this design may miss by another amount.", "this_stack": {"electron_barrier_ev": 1.347, "hole_barrier_ev": 2.511, "r2scan_gap_at_one_k_point_ev": 0.125}, "mean_of_all_stacks": {"electron_barrier_ev": 2.247, "hole_barrier_ev": 1.617, "percent_with_a_gap": 81.25}, "partly_crystallised": false, "strongest_bragg_peak_of_the_cations": 0.236, "closest_pair_across_without_hydrogen": {"atoms": "S–O", "angstrom": 3.07}, "hydrogens_on_no_anion": 0, "oxygens_with_two_or_more_hydrogens": 1, "quench_ps": 14.4, "structure_from_learned_potential": {"lattice_angstrom": [[11.0, 0.0, 0.0], [-5.5, 9.526, 0.0], [0.0, 0.0, 26.957]], "sites_fractional": [["Mo", 0.1458, 0.6608, 0.0483], ["S", 0.8098, 0.3268, 0.9918], ["S", 0.8114, 0.3276, 0.1064], ["Mo", 0.3118, 0.9937, 0.0477], ["S", 0.9792, 0.6596, 0.9904], ["S", 0.9796, 0.6629, 0.1056], ["Mo", 0.1454, 0.1604, 0.0475], ["S", 0.8108, 0.8274, 0.9897], ["S", 0.812, 0.8274, 0.1049], ["Mo", 0.3124, 0.4944, 0.0481], ["S", 0.9786, 0.1624, 0.9905], ["S", 0.9786, 0.1603, 0.1056], ["Mo", 0.4782, 0.8268, 0.048], ["S", 0.1457, 0.4945, 0.9909], ["S", 0.1465, 0.495, 0.1062], ["Mo", 0.479, 0.3271, 0.048], ["S", 0.1456, 0.9942, 0.9895], ["S", 0.1426, 0.9924, 0.1044], ["Mo", 0.6448, 0.6611, 0.0476], ["S", 0.3127, 0.3282, 0.9902], ["S", 0.3117, 0.3268, 0.1056], ["Mo", 0.8111, 0.9937, 0.0478], ["S", 0.478, 0.6606, 0.9902], ["S", 0.479, 0.6611, 0.1055], ["Mo", 0.6442, 0.1601, 0.0486], ["S", 0.3118, 0.8264, 0.9903], ["S", 0.3124, 0.828, 0.1058], ["Mo", 0.8121, 0.4948, 0.0486], ["S", 0.4796, 0.161, 0.9903], ["S", 0.4784, 0.1606, 0.1058], ["Mo", 0.978, 0.827, 0.047], ["S", 0.646, 0.4943, 0.9904], ["S", 0.6449, 0.4954, 0.1058], ["Mo", 0.9788, 0.3283, 0.0486], ["S", 0.6444, 0.9943, 0.9905], ["S", 0.6446, 0.9933, 0.1057], ["Hf", 0.2405, 0.0976, 0.6209], ["Hf", 0.0032, 0.8824, 0.5111], ["Hf", 0.03, 0.4049, 0.3705], ["O", 0.7407, 0.1094, 0.5335], ["N", 0.3422, 0.9806, 0.6414], ["O", 0.3011, 0.7977, 0.3784], ["O", 0.184, 0.7406, 0.5978], ["O", 0.4965, 0.1537, 0.7837], ["O", 0.6769, 0.6079, 0.8411], ["P", 0.9147, 0.763, 0.6247], ["N", 0.8917, 0.9821, 0.553], ["O", 0.6178, 0.0735, 0.87], ["O", 0.908, 0.1413, 0.6915], ["O", 0.8491, 0.016, 0.8826], ["O", 0.1436, 0.0151, 0.46], ["Hf", 0.3444, 0.474, 0.5684], ["Hf", 0.9252, 0.6021, 0.4331], ["O", 0.8074, 0.3668, 0.8292], ["O", 0.9184, 0.6474, 0.6579], ["O", 0.1607, 0.4833, 0.5621], ["O", 0.1052, 0.1638, 0.6324], ["O", 0.3539, 0.2761, 0.5746], ["O", 0.7441, 0.1476, 0.7814], ["O", 0.0778, 0.757, 0.4805], ["O", 0.6523, 0.2206, 0.699], ["P", 0.9541, 0.4624, 0.856], ["Hf", 0.58, 0.3846, 0.585], ["Hf", 0.8581, 0.6589, 0.8113], ["O", 0.4096, 0.7641, 0.3073], ["O", 0.6497, 0.1525, 0.4549], ["O", 0.2889, 0.0703, 0.1965], ["O", 0.0072, 0.4643, 0.6439], ["O", 0.1577, 0.7427, 0.7451], ["Hf", 0.3402, 0.1345, 0.5044], ["Hf", 0.1128, 0.4288, 0.4847], ["O", 0.3699, 0.2182, 0.6793], ["O", 0.0184, 0.7627, 0.3876], ["O", 0.6037, 0.0588, 0.3563], ["Hf", 0.7071, 0.0759, 0.7113], ["O", 0.8546, 0.2279, 0.3766], ["Hf", 0.7242, 0.5963, 0.7013], ["Hf", 0.5634, 0.6473, 0.7929], ["O", 0.5784, 0.4247, 0.7437], ["P", 0.8885, 0.1245, 0.5458], ["P", 0.3848, 0.2051, 0.34], ["O", 0.5782, 0.8304, 0.4806], ["O", 0.329, 0.051, 0.3655], ["O", 0.9413, 0.3552, 0.8953], ["O", 0.544, 0.2759, 0.3514], ["O", 0.0658, 0.4286, 0.7279], ["O", 0.9394, 0.7251, 0.572], ["O", 0.4292, 0.9001, 0.5652], ["Hf", 0.4236, 0.9506, 0.3205], ["O", 0.2306, 0.9916, 0.7466], ["O", 0.7733, 0.7304, 0.7578], ["O", 0.9513, 0.4573, 0.5124], ["O", 0.9894, 0.2239, 0.5062], ["O", 0.3218, 0.4912, 0.4925], ["O", 0.048, 0.8367, 0.8067], ["Hf", 0.8952, 0.0044, 0.6335], ["Hf", 0.3938, 0.4068, 0.7088], ["Hf", 0.0124, 0.553, 0.5797], ["O", 0.4704, 0.0593, 0.2572], ["O", 0.1589, 0.5785, 0.3256], ["Hf", 0.1605, 0.3825, 0.7837], ["O", 0.7779, 0.423, 0.5771], ["Hf", 0.8179, 0.1653, 0.8573], ["N", 0.8486, 0.5329, 0.7491], ["Hf", 0.0816, 0.3232, 0.663], ["O", 0.684, 0.9459, 0.6514], ["Hf", 0.5394, 0.9744, 0.5005], ["O", 0.3223, 0.2862, 0.3648], ["O", 0.3006, 0.4515, 0.645], ["O", 0.0794, 0.494, 0.8227], ["O", 0.025, 0.2081, 0.8232], ["Hf", 0.6253, 0.6763, 0.4901], ["O", 0.3706, 0.9824, 0.4713], ["N", 0.367, 0.4774, 0.7809], ["P", 0.303, 0.673, 0.3485], ["O", 0.1112, 0.3122, 0.3143], ["O", 0.076, 0.5393, 0.4312], ["O", 0.8728, 0.4653, 0.3719], ["Hf", 0.742, 0.3048, 0.5095], ["O", 0.5431, 0.6349, 0.7078], ["Hf", 0.5551, 0.7396, 0.6438], ["O", 0.9151, 0.1958, 0.5979], ["O", 0.3802, 0.2868, 0.4622], ["O", 0.2352, 0.9122, 0.276], ["O", 0.0342, 0.9117, 0.6398], ["O", 0.352, 0.5924, 0.3795], ["O", 0.5012, 0.9513, 0.731], ["Hf", 0.4167, 0.0778, 0.7102], ["Hf", 0.0193, 0.5734, 0.7099], ["Hf", 0.681, 0.3185, 0.7679], ["O", 0.3892, 0.7723, 0.6465], ["O", 0.5691, 0.5102, 0.5385], ["Hf", 0.36, 0.4253, 0.4216], ["N", 0.6343, 0.8678, 0.8034], ["O", 0.1856, 0.0054, 0.5535], ["O", 0.7366, 0.4162, 0.4525], ["O", 0.2962, 0.8833, 0.818], ["P", 0.3368, 0.8507, 0.6127], ["N", 0.3363, 0.1857, 0.2844], ["O", 0.8254, 0.7329, 0.4768], ["O", 0.4958, 0.6682, 0.5761], ["Hf", 0.7035, 0.2736, 0.3909], ["Hf", 0.1956, 0.889, 0.4208], ["Hf", 0.5123, 0.9733, 0.8106], ["O", 0.5403, 0.2108, 0.5378], ["O", 0.9516, 0.596, 0.8678], ["O", 0.1406, 0.3505, 0.4195], ["P", 0.3356, 0.0729, 0.2472], ["N", 0.7762, 0.7653, 0.6395], ["N", 0.5063, 0.7775, 0.8352], ["O", 0.5581, 0.5742, 0.4306], ["P", 0.1841, 0.8654, 0.7811], ["O", 0.1812, 0.2861, 0.7215], ["O", 0.5757, 0.4709, 0.6483], ["H", 0.6873, 0.0504, 0.3583], ["H", 0.166, 0.2696, 0.3256], ["H", 0.1403, 0.8863, 0.2849], ["H", 0.1585, 0.3649, 0.285], ["H", 0.7222, 0.9032, 0.8252], ["H", 0.0379, 0.1365, 0.839], ["H", 0.8171, 0.9568, 0.9118], ["H", 0.5351, 0.7892, 0.872]]}, "structure_after_r2scan": {"lattice_angstrom": [[11.0, 0.0, 0.0], [-5.5, 9.526, 0.0], [0.0, 0.0, 26.957]], "sites_fractional": [["Mo", 0.1337, 0.6999, 0.0444], ["S", 0.7993, 0.3664, 0.9867], ["S", 0.7999, 0.3666, 0.1025], ["Mo", 0.3, 0.033, 0.0448], ["S", 0.9669, 0.7, 0.9866], ["S", 0.9672, 0.6996, 0.1025], ["Mo", 0.1333, 0.199, 0.0445], ["S", 0.7997, 0.8656, 0.9878], ["S", 0.8, 0.8655, 0.1027], ["Mo", 0.2995, 0.5327, 0.0442], ["S", 0.9661, 0.1991, 0.9872], ["S", 0.9673, 0.2004, 0.1026], ["Mo", 0.4665, 0.8662, 0.0447], ["S", 0.1329, 0.5331, 0.9864], ["S", 0.1334, 0.5331, 0.1022], ["Mo", 0.4665, 0.3658, 0.0444], ["S", 0.1336, 0.0328, 0.9866], ["S", 0.1336, 0.0332, 0.1027], ["Mo", 0.6322, 0.6985, 0.0448], ["S", 0.2997, 0.3657, 0.9865], ["S", 0.2999, 0.3662, 0.1022], ["Mo", 0.7999, 0.0331, 0.0453], ["S", 0.4667, 0.6999, 0.9865], ["S", 0.4656, 0.6989, 0.1025], ["Mo", 0.6331, 0.1998, 0.0447], ["S", 0.3005, 0.8668, 0.9866], ["S", 0.2999, 0.8664, 0.1026], ["Mo", 0.8, 0.5332, 0.0446], ["S", 0.4666, 0.1992, 0.9866], ["S", 0.4667, 0.1998, 0.1025], ["Mo", 0.9678, 0.8666, 0.0448], ["S", 0.6331, 0.5327, 0.9867], ["S", 0.6329, 0.5322, 0.1025], ["Mo", 0.9665, 0.3666, 0.0444], ["S", 0.6342, 0.0332, 0.9873], ["S", 0.6326, 0.033, 0.1028], ["Hf", 0.2403, 0.0876, 0.6225], ["Hf", 0.0054, 0.872, 0.5118], ["Hf", 0.0359, 0.3784, 0.3727], ["O", 0.754, 0.1058, 0.5298], ["N", 0.3385, 0.9658, 0.6446], ["O", 0.3012, 0.7822, 0.3789], ["O", 0.1915, 0.7269, 0.599], ["O", 0.495, 0.1375, 0.7868], ["O", 0.6823, 0.5982, 0.8402], ["P", 0.9209, 0.7582, 0.6283], ["N", 0.8853, 0.9667, 0.5603], ["O", 0.6251, 0.0569, 0.8694], ["O", 0.9164, 0.1557, 0.6914], ["O", 0.8525, 0.0017, 0.8812], ["O", 0.1481, 0.0064, 0.4608], ["Hf", 0.3523, 0.4576, 0.5684], ["Hf", 0.9444, 0.5768, 0.4323], ["O", 0.7813, 0.3493, 0.8361], ["O", 0.9318, 0.6499, 0.6633], ["O", 0.1488, 0.449, 0.5727], ["O", 0.1094, 0.1612, 0.6305], ["O", 0.359, 0.2616, 0.5764], ["O", 0.7526, 0.1402, 0.7821], ["O", 0.0737, 0.7474, 0.4826], ["O", 0.6478, 0.2149, 0.7015], ["P", 0.9414, 0.4434, 0.8499], ["Hf", 0.5875, 0.366, 0.583], ["Hf", 0.8645, 0.6586, 0.8104], ["O", 0.4053, 0.746, 0.3076], ["O", 0.6406, 0.1419, 0.4534], ["O", 0.3002, 0.0666, 0.198], ["O", 0.9854, 0.4469, 0.6478], ["O", 0.1396, 0.7345, 0.7513], ["Hf", 0.341, 0.1201, 0.5061], ["Hf", 0.1018, 0.4065, 0.4864], ["O", 0.3715, 0.2038, 0.6814], ["O", 0.0248, 0.7459, 0.3891], ["O", 0.6077, 0.0387, 0.3547], ["Hf", 0.7151, 0.079, 0.7114], ["O", 0.8576, 0.204, 0.3644], ["Hf", 0.7278, 0.582, 0.7008], ["Hf", 0.5633, 0.6283, 0.7914], ["O", 0.5768, 0.4187, 0.7472], ["P", 0.892, 0.112, 0.5486], ["P", 0.3983, 0.1959, 0.3428], ["O", 0.5692, 0.8243, 0.4847], ["O", 0.337, 0.0398, 0.3675], ["O", 0.9548, 0.3495, 0.8891], ["O", 0.5561, 0.2646, 0.3541], ["O", 0.1295, 0.4621, 0.7183], ["O", 0.9477, 0.7201, 0.5762], ["O", 0.4395, 0.8962, 0.5699], ["Hf", 0.4255, 0.9333, 0.3215], ["O", 0.233, 0.9875, 0.7502], ["O", 0.7775, 0.7205, 0.7563], ["O", 0.9694, 0.4738, 0.5126], ["O", 0.0122, 0.2046, 0.5137], ["O", 0.3137, 0.477, 0.4963], ["O", 0.0515, 0.845, 0.8131], ["Hf", 0.8989, 0.0004, 0.6367], ["Hf", 0.3951, 0.3924, 0.7072], ["Hf", 0.0134, 0.5431, 0.5827], ["O", 0.4755, 0.0447, 0.2582], ["O", 0.1578, 0.5565, 0.3275], ["Hf", 0.1598, 0.364, 0.7768], ["O", 0.7877, 0.4157, 0.5766], ["Hf", 0.8256, 0.1536, 0.8556], ["N", 0.8452, 0.5163, 0.7514], ["Hf", 0.0909, 0.3291, 0.6551], ["O", 0.6893, 0.9357, 0.657], ["Hf", 0.5433, 0.9764, 0.5032], ["O", 0.3372, 0.2786, 0.368], ["O", 0.3176, 0.4472, 0.6445], ["O", 0.0345, 0.4524, 0.8054], ["O", 0.0241, 0.19, 0.8187], ["Hf", 0.6192, 0.6746, 0.4967], ["O", 0.3657, 0.9627, 0.4744], ["N", 0.365, 0.4597, 0.7794], ["P", 0.3012, 0.6546, 0.3496], ["O", 0.1269, 0.2899, 0.3187], ["O", 0.1039, 0.5374, 0.431], ["O", 0.8878, 0.4471, 0.3716], ["Hf", 0.7577, 0.3065, 0.5044], ["O", 0.5458, 0.6207, 0.7073], ["Hf", 0.5592, 0.7299, 0.6451], ["O", 0.9081, 0.1854, 0.6003], ["O", 0.3847, 0.279, 0.4671], ["O", 0.2386, 0.9044, 0.2765], ["O", 0.0375, 0.9087, 0.6434], ["O", 0.3545, 0.5766, 0.3801], ["O", 0.5089, 0.9451, 0.7329], ["Hf", 0.4168, 0.0641, 0.7124], ["Hf", 0.0212, 0.5605, 0.7142], ["Hf", 0.6712, 0.3093, 0.7711], ["O", 0.3949, 0.7633, 0.6496], ["O", 0.5648, 0.4945, 0.5411], ["Hf", 0.3635, 0.4153, 0.4257], ["N", 0.6308, 0.8467, 0.8059], ["O", 0.186, 0.9962, 0.5559], ["O", 0.7439, 0.4186, 0.4516], ["O", 0.2961, 0.874, 0.8205], ["P", 0.3416, 0.8404, 0.6153], ["N", 0.3502, 0.178, 0.2869], ["O", 0.818, 0.7513, 0.4843], ["O", 0.5027, 0.6591, 0.5768], ["Hf", 0.7193, 0.2552, 0.3906], ["Hf", 0.197, 0.8777, 0.4222], ["Hf", 0.5126, 0.9575, 0.8117], ["O", 0.5433, 0.1892, 0.5381], ["O", 0.964, 0.5874, 0.8619], ["O", 0.1436, 0.3285, 0.4232], ["P", 0.3447, 0.0645, 0.2488], ["N", 0.7793, 0.754, 0.6426], ["N", 0.4991, 0.7544, 0.8343], ["O", 0.5544, 0.5707, 0.4371], ["P", 0.1822, 0.8634, 0.7859], ["O", 0.1828, 0.2712, 0.7175], ["O", 0.5864, 0.4491, 0.649], ["H", 0.7012, 0.0493, 0.3494], ["H", 0.1983, 0.2688, 0.3314], ["H", 0.145, 0.8823, 0.2859], ["H", 0.1581, 0.3293, 0.2861], ["H", 0.7158, 0.8824, 0.8293], ["H", 0.0416, 0.1187, 0.832], ["H", 0.8286, 0.9476, 0.9118], ["H", 0.5217, 0.76, 0.8715]]}, "definitions": "The barrier for holes is the channel's valence edge less the insulator's, and that for electrons is the insulator's conduction edge less the channel's. By our own rule, the glass's valence edge passes over one filled level for every 20 anions, which in oxides usually puts it 0.2 to 0.7 eV under the highest, and with nitrogen can put it further. Its conduction edge passes over up to as many empty levels that are spread over fewer than ten atoms.", "run_times": ["r²SCAN and HSE06 on the channel in our DFT code, 2 runs (3 to 12 atoms): 8 to 30 s each on 16 vCPUs (AMD EPYC, Intel Xeon).", "melt, quench and vibrations of the glass with PET-MAD, 6 runs (105 atoms): 2,264 to 3,047 s each on 4 vCPUs (AMD EPYC).", "r²SCAN relaxation of the glass in our DFT code, 6 runs (105 atoms): 192 to 1,246 s each on 16 vCPUs (AMD EPYC, Intel Xeon).", "levels of the glass in our DFT code, once with HSE06 and twice with dielectric-dependent PBE0, 6 runs (105 atoms): 442 to 782 s each on 16 vCPUs (AMD EPYC).", "melt and quench of the film with PET-MAD, 16 runs (126 atoms): 1,918 to 2,614 s each on 4 vCPUs (AMD EPYC).", "relaxation of the sheet on the film with PET-MAD and D3, 16 runs (162 atoms): 394 to 1,033 s each on 4 vCPUs (AMD EPYC, Intel Xeon).", "r²SCAN+rVV10 relaxation of the stack in our DFT code, 16 runs (162 atoms): 95 to 273 s each on 16 vCPUs (AMD EPYC)."]}